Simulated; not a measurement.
{"formula": "Fe2VGa", "space_group": "Fm-3m", "property": "vacancy", "of": {"defect": "Ga vacancy", "ends_as": "Fe on Ga's site beside a vacancy of Fe", "charge": 0}, "method": {"name": "r²SCAN supercell, relaxed in a fixed cell", "program": "dft", "known_error": "In 25 pure metals the vacancy's energy was 0.3 eV from the measured one on average and up to 1.1 eV off; no alloy or metallic compound was checked, and of magnetic compounds only two oxides, whose O vacancies were 0.3 and 0.9 eV too high."}, "notes": ["It is in an antiferromagnetic supercell of 64 atoms that repeats every 10.0 Å.", "In the compound the chemical potential of Ga is at most its element's, and wherever it is lower, the vacancy costs less by as much.", "The remaining notes are on the crystal's structure and ground state.", "r²SCAN puts the magnetic metals Cr, Fe and Co too low in energy beside many of their compounds, so one that has been made can seem unstable, most of all where that element is among its competing phases.", "r²SCAN can give a metal moments that are too large, or that the real one lacks, and can choose the wrong order."], "caution": "The crystal's structure or ground state is in some doubt; see the notes after the results.", "values": {"formation_energy_with_its_atom_put_in_its_element_eV": 2.6, "the_same_with_no_atom_moved_eV": 4.06, "element_as": "α-Ga (space group Cmce)", "change_of_net_moment_muB": 1.8}, "structure": {"cell": {"a": 5.794}, "sites": [["Fe", "8c", 0.25, 0.25, 0.25], ["V", "4a", 0, 0, 0], ["Ga", "4b", 0.5, 0.5, 0.5]], "relaxed_in": "r²SCAN", "starting_structure": "a calculated one from the Materials Project"}, "ground_state": {"method": "r²SCAN", "program": "dft", "energy_above_hull_meV_per_atom": 16, "magnetic_order": "antiferromagnetic"}, "notes_on_the_results": {"notes": ["Relaxing moves the nearest atoms: 8 Fe by 0.01 to 2.37 Å inwards; 6 V by under 0.01 Å on average. One Fe atom moves into the empty site and leaves its own, so the defect is an antisite beside a vacancy of Fe. The distances that shorten by 0.4 Å or more, to under 3.6 Å, are 2 Fe–Fe from 2.91 to 2.40 Å, 1 Fe–Fe from 4.11 to 2.41 Å, 2 Fe–Fe from 4.09 to 2.53 Å, 1 Fe–Fe from 5.02 to 2.62 Å and 3 Fe–V from 4.80 to 2.97 Å.", "A learned potential (PET-OMat) gave DFT its first guess. It also pushed the atoms around this vacancy to look for other minima, and the lowest that it reached in that way led DFT to the form that counts. Such a search can miss a still lower one. Also relaxed: the same site from the undistorted crystal, 1.06 eV higher (its largest move is Fe's 0.13 Å).", "The remaining notes are on the crystal's structure and ground state.", "In its magnetic order, a distortion strains the crystal by up to 0.8%, which is averaged out in the structure that is given."]}, "run_times": {"this_property": ["The learned potential PET-OMat, relaxations of a supercell with a vacancy (63 atoms, 1 defect position): 30 s on 16 vCPUs (AMD EPYC).", "r²SCAN relaxation in a fixed cell, 3 runs (3×3×3 k-mesh, spin-polarised, 4 steps): from 22 min (63 atoms) to 32 min (64 atoms) on 16 vCPUs, summing to 77 min.", "r²SCAN single point, 2 runs (spin-polarised): 49 s (8 atoms, 1,536 k-points) and 12 min (63 atoms, 3×3×3 k-mesh) on 16 vCPUs (AMD EPYC).", "r²SCAN single point (8 atoms, 216 k-points, spin-polarised): 47 s on 4 vCPUs (AMD EPYC).", "r²SCAN single point (63 atoms, 192 k-points, spin-polarised): 28 min on 32 vCPUs (AMD EPYC).", "Together these used 39 vCPU-hours.", "Its runs, timed or not, include those on the perfect crystal, but not any shared ones behind its element's energy."]}}